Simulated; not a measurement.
{"formula": "Tl2UF8", "space_group": "I4/mmm", "property": "relaxed structure and formation energy", "method": {"name": "r²SCAN", "program": "dft", "known_error": "On compounds of Pa to Cm in our tests, with or without rVV10, it missed over 50 measured formation enthalpies by 0.07 to 0.08 eV per atom and 147 volumes by 2.2% on average. Its competing phases and elements may have used any of our builds. Put on one zero, their energies agreed within 0.13 meV per atom in nine of ten, but about one magnetic run in fifty ended in another state."}, "notes": ["A learned potential took the relaxation's first steps, and DFT finished it. No distortion of lower symmetry was looked for, except any that an order of spins or orbitals brings, so the crystal may be unstable against one.", "The values with spin–orbit coupling rest on a further run, with no atom moved. All the others leave it out. With Pa to Cm we haven't tested the coupling's effect on the formation energy against measurement, and it can differ much between functionals and between programs.", "The hull is built from a list of measured and predicted phases of these elements, in the same method. Most of those were relaxed by a learned potential and then loosely by DFT, which in a few left the potential's cell as it was.", "In our tests the cohesive energies of Th to Cm missed by up to 1 eV per atom.", "Without spin–orbit coupling, which lowers free atoms of Tl, Pb, Bi and Po, the cohesive energy is too high.", "The formation energy is relative to hcp Tl, α-U and F₂ molecules.", "Our list of phases has no other structure of this formula, so none was compared.", "In our tests against measurement, r²SCAN bound uranium's fluorides and chlorides too strongly, by 0.06 to 0.24 eV per atom, and most at its highest valences.", "Uranium has no stable isotope, so this crystal is radioactive.", "Where empty 5f levels set the gap, that in r²SCAN can be far narrower than a hybrid functional's, and we haven't tested it against measurement.", "With spin–orbit coupling a gap in r²SCAN is usually too narrow, so it needn't be nearer the real one than the gap without."], "values": {"formation_energy_eV_per_atom": -2.968, "energy_above_hull_meV_per_atom": 50, "cohesive_energy_eV_per_atom": 4.48, "band_gap_eV": 2.03, "gap_is_direct": false, "least_direct_gap_eV": 2.06, "density_g_per_cm3": 5.64, "volume_Å3_per_atom": 21.37, "magnetic_order": "none", "formation_energy_with_spin_orbit_eV_per_atom": -2.954, "band_gap_with_spin_orbit_eV": 1.79, "least_direct_gap_with_spin_orbit_eV": 1.86, "dimensions_of_bonding": 3, "is_polar": false, "nearest_neighbours_Å": {"U–F": 2.13, "Tl–F": 2.83}, "neighbours": {"Tl": "8 F at 2.83 Å", "U": "8 F at 2.13 Å [UF₈ cube]", "F": "1 U at 2.13 Å and 2 Tl at 2.83 Å"}, "lowest_mixture_of_other_formulas": [{"formula": "TlUF6", "space_group": "R-3m", "share_of_atoms": 0.727, "formation_energy_eV_per_atom": -3.393, "structure_is_from": "our own calculations"}, {"formula": "TlF2", "space_group": "C2/c", "share_of_atoms": 0.273, "formation_energy_eV_per_atom": -2.018, "structure_is_from": "OQMD"}], "energy_above_that_mixture_meV_per_atom": 50}, "structure": {"cell": {"a": 6.509, "c": 11.094}, "sites": [["Tl", "4d", 0, 0.5, 0.25], ["U", "2a", 0, 0, 0], ["F", "16m", 0.1885, 0.1885, 0.111]], "relaxed_in": "r²SCAN", "before_relaxation": {"source": "a calculated one, made by putting other elements into a structure from the Materials Project or the Crystallography Open Database and relaxing it with the learned potential PET-OMat", "space_group": "I4/mmm", "cell": {"a": 6.659, "c": 11.368}, "sites": [["Tl", "4d", 0, 0.5, 0.25], ["U", "2a", 0, 0, 0], ["F", "16m", 0.1858, 0.1858, 0.1093]]}}, "notes_on_the_results": {"notes": ["Through its 8 F, Tl shares edges with 4 Tl and 4 U. Through its 8 F, U shares edges with 8 Tl.", "No moments survive from a start with parallel spins.", "The band gap is indirect, from the zone-boundary point k = (0.5, 0.5, 0) to the zone-boundary point k = (0, 0, 1). The least direct gap lies at the zone-boundary point k = (0.5, 0.5, 0). Here k is in the reciprocal axes of the conventional cell."]}, "run_times": {"relaxation_and_ground_state": ["r²SCAN single point, 2 runs (11 atoms): 5 s (3×3×3 k-mesh) and 8 s (36 k-points, spin-polarised) on 4 vCPUs.", "r²SCAN relaxation (11 atoms, 36 k-points, 9 steps): 65 s on 4 vCPUs (Intel Xeon).", "r²SCAN relaxation (11 atoms, 200 k-points, 2 steps): 10 s on 16 vCPUs (Intel Xeon).", "r²SCAN single point with band energies, 3 runs (11 atoms, 36 k-points): from 9 s (bands at 10 k-points) to 12 s (bands at 50 k-points) on 4 vCPUs (Intel Xeon), summing to 31 s.", "r²SCAN+SOC single point with band energies, 2 runs (11 atoms, 3×3×3 k-mesh): 7 s (with a search for the band edges over many further k-points) and 8 s (bands at 10 k-points) on 16 vCPUs (Intel Xeon).", "Together these used 14 vCPU-minutes."]}}